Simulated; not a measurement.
{"formula": "Ti5InGa3", "space_group": "P6_3/mcm", "property": "altermagnetism and spin splitting", "method": {"name": "r²SCAN", "program": "dft", "known_error": "Its classing of a given order agreed with a second analysis for all 137 antiferromagnets in our tests, so it is as sure as the calculated order and structure."}, "caution": "The crystal's structure or ground state is in some doubt; see the notes after the results.", "structure": {"cell": {"a": 7.923, "c": 5.49}, "sites": [["Ti", "4d", "1/3", "2/3", 0], ["Ti", "6g", 0.3166, 0, 0.25], ["In", "2b", 0, 0, 0], ["Ga", "6g", 0.6383, 0, 0.25]], "relaxed_in": "r²SCAN", "starting_structure": "a calculated one from the Alexandria database"}, "values": {"is_altermagnet": false, "largest_spin_moment_within_a_sphere_μB": 0.32}, "ground_state": {"method": "r²SCAN", "program": "dft", "energy_above_hull_meV_per_atom": 86, "magnetic_order": "antiferromagnetic", "kind_of_order_is_decided_in_this_method": false}, "notes_on_the_results": {"notes": ["In the calculated order, spins are parallel out to 2.75 Å, and opposed in 1/3 of the Ti1–Ti1 pairs at 4.57 Å and in 1/3 at 5.33 Å. An element's sites are numbered as they come in the structure. The real crystal's pattern can be another.", "It isn't an altermagnet, since a translation takes one spin's atoms to the other's, which makes the two spins' bands the same at every k-point. None of the orders that were searched is one.", "The remaining notes are on the crystal's structure and ground state.", "The magnetic order is undecided, since the lowest states are too close to rank with confidence. DFT often gives a metal weak moments that the real one lacks, so this one's may not be real."]}}